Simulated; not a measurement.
{"formula": "LaNiSn", "space_group": "C2/m", "property": "orbital make-up of the electronic states", "method": {"name": "r²SCAN, with Löwdin's projections of the states", "program": "our DFT code", "known_error": "In our tests on 61 crystals, our DFT code and VASP agreed within 0.05 eV on a centre and 1 point on a share nine times in ten, but another choice of orbitals often changes a share by 10 to 60% of itself, and typically moves a centre by 0.1 eV, or by 0.3 for an early metal's d and 0.7 for a metal's p."}, "notes": ["Our DFT code projects the states on free atoms' orbitals, made orthogonal by Löwdin's method, and our own script averages over energy, so counts and shares are approximate.", "A shell's centre is the mean energy of the middle 80% of its filled states, over all its element's atoms, and its marks are the means around their 10% and 90% points. Its count includes its share of the bonds, so a formally empty shell has one too.", "Energies are from the Fermi level, and states are counted down to −12 eV, or −17 for La 5d, Sn 5s and Sn 5p. A shell may have gaps between its marks, so its centre is a mean and needn't be a level. Weight in a distant band can pull a mark far out, and the centre too.", "Densities of states are of both spins, and are converged to about 5%, except beside narrow peaks and in dips. Those at the Fermi level are averaged over about 0.1 eV, so beside a steep edge they take in its tail.", "The rest of the states lies in shells that aren't named, such as most elements' outer s, or in no orbital, as between the atoms. Most metals' empty p shells aren't projected on, so their neighbours' counts and shares take in part of that weight.", "The d shell of La is wide enough to take in part of the neighbours' states, so its weight in the filled states and at the Fermi level can be too high.", "The f shell of La is empty in the free atom, so its count is mixed in from other states, and its weight in the filled states and at the Fermi level depends much on the projection.", "These states are calculated without spin–orbit coupling, which would split Sn 5p."], "caution": "The crystal's structure or ground state is in some doubt; see the notes after the results.", "values": {"filled_shells": {"La 5d": {"electrons_per_atom": 2.2, "centre_eV": -2.41, "lower_mark_eV": -6.3, "upper_mark_eV": -0.3}, "La 4f": {"electrons_per_atom": 0.2, "centre_eV": -1.69, "lower_mark_eV": -3.7, "upper_mark_eV": -0.3}, "Ni 3d": {"electrons_per_atom": 8.9, "centre_eV": -2.01, "lower_mark_eV": -3.0, "upper_mark_eV": -1.1}, "Sn 5s": {"electrons_per_atom": 1.4, "centre_eV": -7.82, "lower_mark_eV": -8.8, "upper_mark_eV": -4.5}, "Sn 5p": {"electrons_per_atom": 2.9, "centre_eV": -2.67, "lower_mark_eV": -4.4, "upper_mark_eV": -0.7}}, "states_at_the_fermi_level_per_eV_per_atom": 0.71, "mean_states_per_eV_per_atom_in_ranges_from_the_fermi_level": {"−1.5 to 0 eV": 0.84, "−0.3 to 0 eV": 0.63, "0 to 0.3 eV": 0.82, "0 to 1.5 eV": 0.72}, "shares_at_the_fermi_level_percent": {"La 5d": 41, "Ni 3d": 23, "Sn 5p": 20, "La 4f": 4, "Sn 5s": 1, "the rest": 11}, "states_at_the_fermi_level_per_eV_per_atom_of_its_element": {"La 5d": 0.87, "La 4f": 0.092, "Ni 3d": 0.5, "Sn 5s": 0.029, "Sn 5p": 0.42}}, "structure": {"cell": {"a": 11.869, "b": 4.363, "c": 5.433, "beta": 94.25}, "sites": [["La", "4i", 0.1183, 0, 0.3122], ["Ni", "4i", 0.2159, 0, 0.8771], ["Sn", "4i", 0.3959, 0, 0.1901]], "relaxed_in": "r²SCAN", "starting_structure": "a calculated one from the Alexandria database"}, "ground_state": {"method": "r²SCAN", "program": "our DFT code", "energy_above_hull_meV_per_atom": 14, "magnetic_order": "none"}, "notes_on_the_results": {"notes": ["Within 1.5 eV of the Fermi level the density of states, per eV and atom and averaged over about 0.1 eV, is highest (2.17) at the lower end of that range. Within 1.5 eV of the Fermi level it is lowest (0.51) at −0.70 eV.", "The remaining notes are on the crystal's structure and ground state.", "Another structure of this formula, one from the Materials Project in space group Pnma, lies 12 meV per atom below the crystal."]}, "run_times": {"this_property": ["Our DFT code, r²SCAN single point with density of states (6 atoms, 567 k-points, 3,072-point k-mesh for the density of states): 25 s on 16 vCPUs (AMD EPYC)."]}}